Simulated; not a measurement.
{"formula": "FeP3", "space_group": "P-1", "property": "effective masses", "method": {"name": "r²SCAN without spin–orbit coupling or phonons, as the bare bands' conductivity masses, averaged over each edge's carriers at 300 K", "program": "The DFT code and BoltzTraP2 26.3.1", "known_error": "We have no test on the edges of a gap that may lie between d levels, whose masses depend strongly on the functional."}, "notes": ["A carrier's mass is the harmonic mean over directions.", "The distance to the next band is the least at one k-point, among the states within 0.1 eV of the edge.", "Coordinates of k are in the reciprocal axes of the conventional cell.", "The remaining notes are on the crystal's structure and ground state.", "r²SCAN puts the magnetic metals Cr, Fe and Co too low in energy beside many of their compounds, so one that has been made can seem unstable, most of all where that element is among its competing phases."], "caution": "Some of these results are doubtful; see the notes after them.", "values": {"electron_mass_mₑ": 1.6, "electron_masses_by_direction_mₑ": {"at 11° from the normal to the bc plane": 1.0, "at 27° from the normal to the ac plane": 1.7, "at 18° from c": 4.0}, "electron_density_of_states_mass_mₑ": 3.0, "effective_density_of_conduction_states_at_300_K_per_cm3": 1.3e+20, "conduction_bottom_at": "near k = (0.22, −0.37, 0)", "distance_to_the_next_conduction_band_eV": 0.23, "hole_mass_mₑ": 2.7, "hole_masses_by_direction_mₑ": {"at 16° from a": 1.3, "at 22° from [110]": 4.1, "at 8° from the normal to the ab plane": 14}, "hole_density_of_states_mass_mₑ": 3.4, "effective_density_of_valence_states_at_300_K_per_cm3": 1.6e+20, "valence_top_at": "Γ", "distance_to_the_next_valence_band_eV": 0.11}, "structure": {"cell": {"a": 5.659, "b": 5.735, "c": 7.854, "alpha": 111.43, "beta": 97.2, "gamma": 106.74}, "sites": [["Fe", "2i", 0.2236, 0.0878, 0.4576], ["Fe", "2i", 0.2737, 0.803, 0.8716], ["P", "2i", 0.1482, 0.3711, 0.1554], ["P", "2i", 0.1708, 0.0615, 0.7262], ["P", "2i", 0.1893, 0.5059, 0.5648], ["P", "2i", 0.3027, 0.4795, 0.9427], ["P", "2i", 0.3312, 0.0897, 0.1783], ["P", "2i", 0.3539, 0.7395, 0.4163]], "relaxed_in": "r²SCAN", "starting_structure": "a guess, made by putting other elements into another crystal's structure, and relaxing or resizing it with learned potentials"}, "ground_state": {"method": "r²SCAN", "program": "dft", "energy_above_hull_meV_per_atom": 28, "magnetic_order": "none"}, "notes_on_the_results": {"notes": ["HSE06 puts the valence top at zone-boundary point k = (0.5, −0.5, 0), so the holes' masses may differ from these.", "The gap of these bands, 0.90 eV, is well under HSE06's with spin–orbit coupling, 1.85, but HSE06 can overstate the gaps of such compounds, so either may be the nearer.", "The remaining notes are on the crystal's structure and ground state.", "At its size, the gap in r²SCAN is typically 20 to 40% too narrow, by our tests, and can be under half the real one."]}, "run_times": {"this_property": ["r²SCAN single point with band energies, 6 runs (16 atoms, 120 k-points): from 8 s (bands at 1 k-point) to 24 s (bands at 320 k-points) on 16 vCPUs (AMD EPYC), summing to 94 s.", "BoltzTraP2, band interpolation and Boltzmann transport (16 atoms, 5 bands, 652 irreducible k-points): 9 s on 4 vCPUs (Intel Xeon).", "Together these used 26 vCPU-minutes."]}}